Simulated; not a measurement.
{"formula": "Zr2Ni2Si3", "space_group": "Cmcm", "property": "electric field gradients and quadrupole couplings", "method": {"name": "r²SCAN", "program": "our DFT code", "known_error": "In our tests on 74 crystals, 83 quadrupole couplings of various elements lay typically 10% from the measured ones, and within 25% four times in five, though small ones can be far off."}, "notes": ["The gradients are for atoms at rest. Vzz is the tensor's principal value of largest size. A coupling is the size of eQVzz/h, for the isotope's tabulated quadrupole moment Q (Stone, IAEA, INDC(NDS)-0833, 2021). A site's number counts its element's sites in the structure's order.", "The gradient at Ni is less sure than the known error says. In our repeats of gradients over 0.3 × 10²¹ V/m² that passed our other checks, our DFT code's and VASP's sizes differed by over a quarter at 17 of 48 sites of Ni and 12 of 44 of Ir, against 4% of all others."], "caution": "Some of these results are doubtful; see the notes after them.", "values": {"sites": {"Zr1": {"Vzz_1e21_V_per_m2": -1.06, "asymmetry": 0.96, "isotope": "91Zr", "quadrupole_coupling_size_MHz": 4.51, "highest_NQR_line_MHz": 1.2}, "Zr2": {"Vzz_1e21_V_per_m2": 2.98, "asymmetry": 0.46, "isotope": "91Zr", "quadrupole_coupling_size_MHz": 12.7, "highest_NQR_line_MHz": 3.66}, "Ni": {"Vzz_1e21_V_per_m2": 2.32, "asymmetry": 0.52, "Vzz_axis": "at 27° to its shortest bond (to Si)", "isotope": "61Ni", "quadrupole_coupling_size_MHz": 9.08, "highest_NQR_line_MHz": 4.74}, "Si1": {"Vzz_1e21_V_per_m2": -1.95, "asymmetry": 0.82}, "Si2": {"Vzz_1e21_V_per_m2": 1.5, "asymmetry": 0.62}}}, "structure": {"cell": {"a": 3.863, "b": 16.564, "c": 6.412}, "sites": [["Zr", "4c", 0, 0.0517, 0.25], ["Zr", "4c", 0, 0.8447, 0.25], ["Ni", "8f", 0, 0.3063, 0.554], ["Si", "4c", 0, 0.2218, 0.25], ["Si", "8f", 0, 0.4347, 0.0627]], "relaxed_in": "r²SCAN", "starting_structure": "a calculated one from the Alexandria database"}, "ground_state": {"method": "r²SCAN", "program": "our DFT code", "energy_above_hull_meV_per_atom": 48, "magnetic_order": "none"}, "notes_on_the_results": {"notes": ["By Löwdin's projections, Ni's d orbitals hold 8.89 electrons, and dxy + dx²−y² − (dxz + dyz)/2 − dz² is +0.01, with z along the axis of Vzz. These counts move charge from anions to cations, so they compare only between sites with like neighbours, and to about 0.03 electron. A positive imbalance makes Vzz more positive, but uneven p orbitals, which aren't counted, often outweigh it.", "At Zr1, Zr2, Si1 and Si2, a coarser mesh of k-points may change the gradient by up to a quarter, or by 0.04 × 10²¹ V/m² where it is small.", "Where the asymmetry is near 1, Vzz's sign and axis say little."]}, "run_times": {"this_property": ["Our DFT code, r²SCAN single point with electric field gradients, 2 runs (14 atoms): 12 s (450 k-points) and 21 s (960 k-points) on 16 vCPUs (AMD EPYC).", "Our DFT code, r²SCAN single point (14 atoms, 450 k-points): 14 s on 16 vCPUs (AMD EPYC).", "Together these used 13 vCPU-minutes."]}}